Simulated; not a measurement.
{"material": "amorphous Si₀.₉Hf₀.₁O₂ on monolayer MoTe₂", "family": "amorphous insulators on monolayer channels", "design": {"channel": "MoTe2", "host": "Si", "guest": "Hf", "share": 0.1, "nitrogen": 0}, "what": "one periodic stack of amorphous Si₀.₉Hf₀.₁O₂ and monolayer MoTe₂, with two interfaces", "formula": "Hf5Mo12H8O108Si47Te24", "method": "A stack is periodic, with one perfect trigonal prismatic sheet of 12 formula units between the two faces of a film of the insulator. The film was melted and quenched alone by the learned potential PET-MAD, with every mass set to 25 u, and four hydrogens on each face, which extra anions balance (two H₂O in an oxide). Restraints kept it within 21 Å, the anions apart, and each hydrogen on an anion near its face. That potential, with D3's dispersion, laid the sheet on the film and set the stack's height. Then r²SCAN+rVV10 relaxed its atoms for up to about eight steps at Γ, and r²SCAN at one other k-point lined up the sheet and the film's middle by the potentials at their atoms. The insulator's edges are medians over 6 cells of the glass alone, which PET-MAD quenched and r²SCAN relaxed. They are from PBE0 with 1/ε∞ of exact exchange, in one snapshot of PET-MAD's zero-point and 300 K vibrations. The sheet is cut from the 2H crystal, as r²SCAN+rVV10 relaxes that. Its edges are the free sheet's in HSE06, each moved as spin–orbit coupling moves r²SCAN's. The code is our DFT code, but for the crystal, the spin–orbit shifts and the glass's ε∞, which are VASP's.", "check_against_measurements": {"summary": "This method failed its check, against 20 barriers for holes by photoemission on MoS₂ and WS₂ of one or more layers. A change of insulator was 1.31 eV off (root mean square), where 0.5 was allowed and predicting no change gives 1.28. The values were 1.0 eV off, and the worst, one each of TiO₂ and ZnO, 2.5 eV. Three changes of channel on silica were 0.95 eV off, against 0.57. Six conduction edges by internal photoemission were from 0.4 eV too low to 1.4 eV too high. These figures are from before hydrogen was tethered to the anions in the melt. The channel's gap, which the barrier for electrons subtracts, is unchecked, as are the density, the permittivity and the bonds.", "properties": {}}, "caveats": ["The barriers rest on the dipoles of the film's faces, which the potential and the assumed amount of hydrogen set, and the standard errors leave that out. The potential feels no long-range field, and nothing keeps a film unpolarised. So a stack's barriers are for the film's middle, between faces whose own can differ by 2 eV. An insulator that is grown on a sheet may meet it quite differently, and its screening of the sheet's gap isn't included.", "A stack has a gap if r²SCAN gives it over 0.3 eV at its one k-point. The others are averaged in, and the mean is unsound if they are the majority.", "By our own rule, a cell is partly crystallised if its cations' strongest Bragg peak is over half a perfect crystal's. Glassy ones have 0.15 to 0.4 of it, and some lie between.", "The hybrid's gaps of these glasses can miss those of real films by about 2 eV either way. Silica's is 9.9 eV against a measured 8.9 (Afanas'ev and Stesmans, 2000).", "The quick quench leaves defects in some films, such as molecules of water, or silicon with under four anions."], "against_photoemission": "This very pair wasn't compared. In the check's SiO₂ on multilayer MoTe₂, the insulator's conduction edge over the channel's valence edge is 0.28 eV below one group's measured value. This design may miss by another amount.", "this_stack": {"electron_barrier_ev": 2.535, "hole_barrier_ev": 5.224, "r2scan_gap_at_one_k_point_ev": 1.527}, "mean_of_all_stacks": {"electron_barrier_ev": 2.294, "hole_barrier_ev": 5.465, "percent_with_a_gap": 100.0}, "partly_crystallised": false, "strongest_bragg_peak_of_the_cations": 0.15, "closest_pair_across_without_hydrogen": {"atoms": "Te–O", "angstrom": 3.2}, "hydrogens_on_no_anion": 0, "quench_ps": 13.8, "structure_from_learned_potential": {"lattice_angstrom": [[12.271, 0.0, 0.0], [-6.135, 10.627, 0.0], [0.0, 0.0, 28.364]], "sites_fractional": [["Mo", 0.1867, 0.6787, 0.0636], ["Te", 0.8535, 0.3456, 0.0007], ["Te", 0.8534, 0.345, 0.1276], ["Mo", 0.3539, 0.0127, 0.0627], ["Te", 0.0196, 0.6781, 0.0005], ["Te", 0.021, 0.6804, 0.1272], ["Mo", 0.186, 0.1783, 0.064], ["Te", 0.8523, 0.8441, 0.0015], ["Te", 0.8563, 0.8469, 0.1286], ["Mo", 0.3533, 0.5111, 0.0652], ["Te", 0.0187, 0.1774, 0.0007], ["Te", 0.0198, 0.1783, 0.1279], ["Mo", 0.5195, 0.8454, 0.0644], ["Te", 0.1874, 0.5107, 0.0009], ["Te", 0.1859, 0.5122, 0.1272], ["Mo", 0.5201, 0.3449, 0.0649], ["Te", 0.186, 0.0117, 0.9999], ["Te", 0.1886, 0.0125, 0.1263], ["Mo", 0.6882, 0.679, 0.0659], ["Te", 0.3537, 0.3447, 0.0015], ["Te", 0.3522, 0.3434, 0.128], ["Mo", 0.8532, 0.0116, 0.0646], ["Te", 0.522, 0.6775, 0.0033], ["Te", 0.5198, 0.6794, 0.1285], ["Mo", 0.6867, 0.179, 0.064], ["Te", 0.3537, 0.8442, 0.9999], ["Te", 0.352, 0.847, 0.1262], ["Mo", 0.854, 0.512, 0.0645], ["Te", 0.5214, 0.1806, 0.0002], ["Te", 0.519, 0.1767, 0.1274], ["Mo", 0.0206, 0.8458, 0.0639], ["Te", 0.6868, 0.5125, 0.002], ["Te", 0.6875, 0.5105, 0.1281], ["Mo", 0.0195, 0.3446, 0.0642], ["Te", 0.6867, 0.0113, 0.0009], ["Te", 0.6858, 0.0121, 0.1273], ["O", 0.113, 0.8714, 0.4795], ["O", 0.2903, 0.9421, 0.7112], ["O", 0.3038, 0.8643, 0.8756], ["Si", 0.9224, 0.7375, 0.7094], ["O", 0.4548, 0.1803, 0.7805], ["Si", 0.4271, 0.8939, 0.4823], ["Si", 0.9025, 0.1202, 0.28], ["Si", 0.2363, 0.4191, 0.3887], ["Si", 0.882, 0.1171, 0.7009], ["Si", 0.5594, 0.3611, 0.4155], ["O", 0.9427, 0.0431, 0.7276], ["O", 0.36, 0.3291, 0.7704], ["O", 0.7115, 0.9006, 0.5985], ["Si", 0.6524, 0.6336, 0.394], ["O", 0.2598, 0.3171, 0.4159], ["O", 0.8731, 0.8194, 0.2783], ["O", 0.8693, 0.3524, 0.3596], ["O", 0.4367, 0.7944, 0.3103], ["O", 0.3289, 0.0572, 0.524], ["Si", 0.4402, 0.8778, 0.3548], ["Si", 0.9957, 0.6598, 0.5574], ["Si", 0.0109, 0.9381, 0.2742], ["O", 0.7199, 0.1123, 0.797], ["O", 0.4842, 0.6075, 0.7412], ["O", 0.3614, 0.7269, 0.2232], ["Si", 0.4609, 0.064, 0.2859], ["O", 0.1763, 0.7633, 0.2758], ["Hf", 0.2389, 0.3004, 0.8236], ["O", 0.0784, 0.5159, 0.3132], ["Si", 0.195, 0.8499, 0.7516], ["O", 0.6821, 0.0615, 0.5475], ["O", 0.9382, 0.655, 0.4462], ["O", 0.0477, 0.7948, 0.7402], ["O", 0.4162, 0.99, 0.336], ["O", 0.8647, 0.5844, 0.7004], ["O", 0.6049, 0.5669, 0.8136], ["O", 0.533, 0.1538, 0.5722], ["Si", 0.5334, 0.7785, 0.8765], ["O", 0.6216, 0.5101, 0.4235], ["O", 0.8894, 0.8463, 0.4583], ["O", 0.7593, 0.9006, 0.7884], ["O", 0.3843, 0.1868, 0.6945], ["O", 0.3324, 0.9947, 0.2539], ["O", 0.0, 0.0666, 0.2742], ["O", 0.0576, 0.5584, 0.2246], ["O", 0.5036, 0.6987, 0.6527], ["O", 0.7904, 0.2085, 0.8839], ["Si", 0.4422, 0.9524, 0.8535], ["O", 0.3253, 0.0274, 0.619], ["O", 0.1251, 0.2233, 0.5926], ["O", 0.1338, 0.0443, 0.5529], ["O", 0.6623, 0.7947, 0.8987], ["O", 0.7502, 0.1702, 0.4196], ["Si", 0.5317, 0.224, 0.8294], ["O", 0.3449, 0.9453, 0.4544], ["Si", 0.4382, 0.6767, 0.7032], ["Si", 0.5488, 0.0291, 0.5702], ["Si", 0.6713, 0.0185, 0.4199], ["O", 0.2017, 0.9199, 0.8027], ["O", 0.532, 0.9728, 0.6231], ["O", 0.6807, 0.6292, 0.2407], ["Si", 0.9942, 0.5636, 0.461], ["O", 0.2113, 0.7275, 0.7549], ["Si", 0.9617, 0.6167, 0.6544], ["Si", 0.7645, 0.86, 0.4563], ["Si", 0.1444, 0.0174, 0.8026], ["O", 0.12, 0.9419, 0.3113], ["O", 0.2093, 0.0984, 0.7553], ["O", 0.4094, 0.6545, 0.8985], ["O", 0.2566, 0.3805, 0.8904], ["O", 0.0994, 0.3009, 0.7934], ["Hf", 0.0819, 0.9218, 0.6056], ["Si", 0.5363, 0.3447, 0.3101], ["O", 0.9028, 0.0931, 0.5543], ["Si", 0.682, 0.0033, 0.2633], ["O", 0.8972, 0.4173, 0.4482], ["O", 0.505, 0.3307, 0.8525], ["O", 0.5096, 0.5126, 0.8986], ["O", 0.3299, 0.7744, 0.3872], ["O", 0.2875, 0.606, 0.7012], ["O", 0.1491, 0.0108, 0.6659], ["O", 0.2389, 0.0965, 0.4451], ["O", 0.6796, 0.453, 0.3038], ["Si", 0.5916, 0.4823, 0.8609], ["O", 0.9165, 0.7202, 0.5313], ["O", 0.7841, 0.6846, 0.3666], ["Si", 0.214, 0.1963, 0.5572], ["Si", 0.9625, 0.7771, 0.4777], ["Si", 0.381, 0.5136, 0.8845], ["O", 0.6837, 0.297, 0.8238], ["Si", 0.757, 0.9831, 0.5506], ["O", 0.6533, 0.7339, 0.431], ["Si", 0.0046, 0.3418, 0.7699], ["O", 0.6697, 0.3259, 0.4151], ["O", 0.8116, 0.0944, 0.2319], ["Hf", 0.6236, 0.9412, 0.7719], ["O", 0.3029, 0.451, 0.3369], ["O", 0.5821, 0.9505, 0.3744], ["O", 0.7288, 0.5219, 0.8812], ["O", 0.3749, 0.5121, 0.8249], ["O", 0.4909, 0.102, 0.8632], ["Si", 0.0008, 0.3747, 0.3369], ["O", 0.0881, 0.3653, 0.3778], ["O", 0.7298, 0.8832, 0.5087], ["O", 0.4571, 0.6118, 0.2701], ["O", 0.1117, 0.7805, 0.5811], ["O", 0.9731, 0.7614, 0.6537], ["Si", 0.5054, 0.6087, 0.7963], ["O", 0.9237, 0.1519, 0.647], ["O", 0.974, 0.2655, 0.2973], ["Si", 0.3583, 0.2065, 0.7492], ["O", 0.2963, 0.5503, 0.4176], ["O", 0.4384, 0.919, 0.5383], ["O", 0.7771, 0.9766, 0.425], ["O", 0.2461, 0.2649, 0.5058], ["O", 0.0194, 0.5785, 0.5178], ["Si", 0.3888, 0.1244, 0.5735], ["O", 0.4563, 0.4064, 0.2865], ["Si", 0.2911, 0.045, 0.6738], ["O", 0.9217, 0.2463, 0.7285], ["O", 0.0802, 0.4818, 0.749], ["O", 0.9922, 0.9402, 0.7992], ["O", 0.727, 0.0172, 0.7045], ["Si", 0.0637, 0.6127, 0.2777], ["O", 0.5472, 0.596, 0.3517], ["O", 0.4677, 0.9322, 0.7998], ["Si", 0.7762, 0.2366, 0.8287], ["O", 0.9134, 0.3429, 0.811], ["Si", 0.4657, 0.7467, 0.2625], ["Si", 0.9798, 0.1084, 0.6029], ["O", 0.9196, 0.562, 0.602], ["Si", 0.1637, 0.6075, 0.7194], ["Si", 0.7967, 0.3169, 0.4108], ["O", 0.5336, 0.7472, 0.8188], ["O", 0.9412, 0.6193, 0.2906], ["Si", 0.1858, 0.9014, 0.2686], ["Hf", 0.7984, 0.6397, 0.3021], ["Si", 0.2527, 0.9927, 0.4762], ["O", 0.3527, 0.2341, 0.5803], ["O", 0.9525, 0.9691, 0.6162], ["Si", 0.4391, 0.515, 0.313], ["O", 0.3554, 0.7422, 0.4748], ["O", 0.7722, 0.0301, 0.3105], ["O", 0.5776, 0.0483, 0.2649], ["Si", 0.2982, 0.246, 0.4555], ["O", 0.1901, 0.1243, 0.8431], ["O", 0.4909, 0.3181, 0.3645], ["O", 0.0892, 0.9132, 0.2301], ["O", 0.6089, 0.8548, 0.2465], ["O", 0.5056, 0.2116, 0.2867], ["Hf", 0.6102, 0.888, 0.6519], ["O", 0.0846, 0.6146, 0.6742], ["O", 0.5058, 0.825, 0.7202], ["O", 0.4501, 0.2992, 0.4551], ["O", 0.5293, 0.9067, 0.8836], ["Si", 0.2755, 0.6683, 0.4286], ["Si", 0.8834, 0.9213, 0.7619], ["O", 0.1259, 0.6117, 0.4337], ["O", 0.5692, 0.9655, 0.462], ["O", 0.8393, 0.7944, 0.7288], ["H", 0.1039, 0.515, 0.2199], ["H", 0.5927, 0.5644, 0.239], ["H", 0.686, 0.7097, 0.2349], ["H", 0.3021, 0.752, 0.2341], ["H", 0.7344, 0.8347, 0.8781], ["H", 0.7661, 0.4748, 0.8688], ["H", 0.7192, 0.1368, 0.8978], ["H", 0.2378, 0.8649, 0.8571]]}, "structure_after_r2scan": {"lattice_angstrom": [[12.271, 0.0, 0.0], [-6.135, 10.627, 0.0], [0.0, 0.0, 28.364]], "sites_fractional": [["Mo", 0.195, 0.7426, 0.0642], ["Te", 0.8613, 0.4078, 0.9998], ["Te", 0.86, 0.4069, 0.1276], ["Mo", 0.3623, 0.0755, 0.0643], ["Te", 0.0292, 0.7426, 0.0005], ["Te", 0.0279, 0.7405, 0.1276], ["Mo", 0.194, 0.2421, 0.065], ["Te", 0.863, 0.9091, 0.001], ["Te", 0.8636, 0.909, 0.129], ["Mo", 0.3618, 0.5746, 0.0656], ["Te", 0.0272, 0.2399, 0.0009], ["Te", 0.0271, 0.2413, 0.1284], ["Mo", 0.5268, 0.9085, 0.0654], ["Te", 0.1951, 0.5742, 0.0014], ["Te", 0.1923, 0.5733, 0.1267], ["Mo", 0.5282, 0.408, 0.0644], ["Te", 0.1952, 0.0758, 0.0013], ["Te", 0.1955, 0.0755, 0.1279], ["Mo", 0.6989, 0.7433, 0.0648], ["Te", 0.361, 0.4089, 0.0025], ["Te", 0.3622, 0.4078, 0.1287], ["Mo", 0.8617, 0.0741, 0.065], ["Te", 0.5295, 0.7424, 0.0035], ["Te", 0.5316, 0.7419, 0.1278], ["Mo", 0.6947, 0.2426, 0.0638], ["Te", 0.3622, 0.9088, 0.0009], ["Te", 0.36, 0.9085, 0.1283], ["Mo", 0.8632, 0.5741, 0.0637], ["Te", 0.5279, 0.2422, 0.0004], ["Te", 0.5287, 0.2417, 0.1278], ["Mo", 0.0283, 0.9082, 0.0647], ["Te", 0.696, 0.5757, 0.0011], ["Te", 0.697, 0.5738, 0.127], ["Mo", 0.0254, 0.4056, 0.064], ["Te", 0.6941, 0.0736, 0.0016], ["Te", 0.694, 0.076, 0.1278], ["O", 0.1121, 0.8438, 0.4768], ["O", 0.2953, 0.9427, 0.7122], ["O", 0.2929, 0.8464, 0.8712], ["Si", 0.9178, 0.7314, 0.7045], ["O", 0.4167, 0.1576, 0.7814], ["Si", 0.4299, 0.8689, 0.4832], ["Si", 0.9104, 0.1048, 0.2816], ["Si", 0.2353, 0.3961, 0.3895], ["Si", 0.8812, 0.1103, 0.7014], ["Si", 0.562, 0.3457, 0.4162], ["O", 0.9368, 0.0329, 0.7288], ["O", 0.3325, 0.3146, 0.7693], ["O", 0.7187, 0.8934, 0.5985], ["Si", 0.6475, 0.6172, 0.3954], ["O", 0.259, 0.2942, 0.4173], ["O", 0.8834, 0.8062, 0.2791], ["O", 0.8704, 0.332, 0.3592], ["O", 0.4201, 0.7734, 0.3096], ["O", 0.296, 0.9916, 0.538], ["Si", 0.4379, 0.8571, 0.3555], ["Si", 0.9918, 0.6352, 0.5569], ["Si", 0.0211, 0.9256, 0.2753], ["O", 0.7292, 0.0974, 0.8029], ["O", 0.4767, 0.6031, 0.7408], ["O", 0.3745, 0.7218, 0.2204], ["Si", 0.4687, 0.0503, 0.2901], ["O", 0.1785, 0.7464, 0.2773], ["Hf", 0.2225, 0.2926, 0.8252], ["O", 0.0837, 0.4998, 0.3151], ["Si", 0.1903, 0.8476, 0.7493], ["O", 0.6957, 0.051, 0.5411], ["O", 0.9319, 0.6268, 0.4463], ["O", 0.0487, 0.8018, 0.7316], ["O", 0.4236, 0.9782, 0.341], ["O", 0.8647, 0.5784, 0.6992], ["O", 0.5987, 0.561, 0.8115], ["O", 0.535, 0.1345, 0.5568], ["Si", 0.527, 0.7709, 0.8772], ["O", 0.6256, 0.495, 0.4241], ["O", 0.8898, 0.8229, 0.4562], ["O", 0.7439, 0.8768, 0.7848], ["O", 0.3684, 0.1837, 0.6941], ["O", 0.3415, 0.9787, 0.2581], ["O", 0.0094, 0.0534, 0.2761], ["O", 0.0305, 0.5405, 0.2292], ["O", 0.5043, 0.6961, 0.6517], ["O", 0.7769, 0.2384, 0.8819], ["Si", 0.4332, 0.9427, 0.8527], ["O", 0.3882, 0.0459, 0.6265], ["O", 0.1334, 0.208, 0.5956], ["O", 0.1184, 0.0292, 0.5469], ["O", 0.66, 0.7915, 0.8965], ["O", 0.7418, 0.1447, 0.4168], ["Si", 0.5107, 0.2063, 0.8257], ["O", 0.3536, 0.9339, 0.4604], ["Si", 0.4365, 0.6748, 0.7018], ["Si", 0.5632, 0.0186, 0.5644], ["Si", 0.6707, 0.9928, 0.4174], ["O", 0.1887, 0.9105, 0.8008], ["O", 0.5586, 0.9822, 0.6194], ["O", 0.6829, 0.6191, 0.2466], ["Si", 0.9898, 0.5365, 0.4606], ["O", 0.2009, 0.7221, 0.753], ["Si", 0.9565, 0.6051, 0.6523], ["Si", 0.7673, 0.8411, 0.4563], ["Si", 0.1274, 0.0045, 0.8], ["O", 0.1274, 0.9269, 0.3132], ["O", 0.1828, 0.0791, 0.7506], ["O", 0.4069, 0.6445, 0.8994], ["O", 0.2505, 0.3729, 0.8908], ["O", 0.0818, 0.2956, 0.7972], ["Hf", 0.0696, 0.8973, 0.5967], ["Si", 0.5409, 0.332, 0.3118], ["O", 0.9131, 0.0834, 0.5556], ["Si", 0.6891, 0.9872, 0.2684], ["O", 0.8947, 0.39, 0.4482], ["O", 0.4997, 0.3218, 0.8493], ["O", 0.5069, 0.5021, 0.8961], ["O", 0.3295, 0.7572, 0.3898], ["O", 0.2861, 0.6076, 0.6989], ["O", 0.1704, 0.9934, 0.6493], ["O", 0.2467, 0.0796, 0.4553], ["O", 0.6843, 0.4417, 0.3074], ["Si", 0.5877, 0.4731, 0.8574], ["O", 0.9191, 0.7042, 0.531], ["O", 0.7789, 0.6765, 0.3676], ["Si", 0.2127, 0.1782, 0.5564], ["Si", 0.9612, 0.7528, 0.4759], ["Si", 0.3779, 0.504, 0.8851], ["O", 0.6544, 0.2641, 0.8088], ["Si", 0.7686, 0.9724, 0.55], ["O", 0.6488, 0.7151, 0.4341], ["Si", 0.9949, 0.3387, 0.7691], ["O", 0.6707, 0.3082, 0.4144], ["O", 0.8152, 0.0734, 0.235], ["Hf", 0.6195, 0.934, 0.7725], ["O", 0.2997, 0.4245, 0.3376], ["O", 0.583, 0.9186, 0.3722], ["O", 0.7291, 0.5149, 0.8727], ["O", 0.3686, 0.5035, 0.825], ["O", 0.4744, 0.0906, 0.8625], ["Si", 0.0045, 0.3576, 0.3374], ["O", 0.0871, 0.3443, 0.3796], ["O", 0.7452, 0.8699, 0.5098], ["O", 0.4507, 0.5945, 0.2724], ["O", 0.1084, 0.7543, 0.5809], ["O", 0.9601, 0.7464, 0.6478], ["Si", 0.4975, 0.6025, 0.7961], ["O", 0.9276, 0.1415, 0.6476], ["O", 0.9812, 0.2513, 0.2976], ["Si", 0.3307, 0.1926, 0.748], ["O", 0.2961, 0.5293, 0.4177], ["O", 0.4529, 0.8931, 0.539], ["O", 0.7807, 0.9573, 0.4247], ["O", 0.251, 0.2581, 0.5074], ["O", 0.0131, 0.5525, 0.5176], ["Si", 0.3949, 0.1003, 0.5739], ["O", 0.4616, 0.3931, 0.2875], ["Si", 0.3065, 0.0425, 0.6715], ["O", 0.9205, 0.2414, 0.7267], ["O", 0.0795, 0.4766, 0.7469], ["O", 0.9754, 0.9187, 0.7985], ["O", 0.7264, 0.0136, 0.7047], ["Si", 0.0626, 0.598, 0.2821], ["O", 0.5385, 0.5775, 0.355], ["O", 0.4665, 0.9316, 0.7987], ["Si", 0.7626, 0.2319, 0.8247], ["O", 0.8947, 0.3432, 0.8044], ["Si", 0.465, 0.7317, 0.2638], ["Si", 0.9862, 0.0964, 0.605], ["O", 0.911, 0.5406, 0.6013], ["Si", 0.1601, 0.6032, 0.7177], ["Si", 0.7944, 0.2936, 0.4095], ["O", 0.5235, 0.74, 0.8188], ["O", 0.9491, 0.6093, 0.3039], ["Si", 0.1934, 0.8865, 0.2704], ["Hf", 0.8039, 0.629, 0.3051], ["Si", 0.2504, 0.9656, 0.4828], ["O", 0.3504, 0.2041, 0.5762], ["O", 0.9547, 0.9559, 0.6188], ["Si", 0.4369, 0.4968, 0.314], ["O", 0.3487, 0.7172, 0.4764], ["O", 0.7839, 0.0183, 0.3148], ["O", 0.586, 0.0338, 0.2709], ["Si", 0.3025, 0.231, 0.4584], ["O", 0.1723, 0.1138, 0.8394], ["O", 0.4904, 0.304, 0.3659], ["O", 0.1013, 0.9038, 0.2315], ["O", 0.6133, 0.8375, 0.2543], ["O", 0.5132, 0.1982, 0.2902], ["Hf", 0.6168, 0.8844, 0.6515], ["O", 0.0814, 0.6079, 0.6719], ["O", 0.5049, 0.8232, 0.7186], ["O", 0.4543, 0.2849, 0.4567], ["O", 0.5187, 0.897, 0.8833], ["Si", 0.2728, 0.6455, 0.4292], ["Si", 0.8718, 0.9048, 0.76], ["O", 0.1228, 0.5877, 0.434], ["O", 0.5677, 0.934, 0.4594], ["O", 0.8315, 0.7845, 0.7237], ["H", 0.0784, 0.5045, 0.2164], ["H", 0.5984, 0.552, 0.2397], ["H", 0.692, 0.6994, 0.2372], ["H", 0.3128, 0.7453, 0.229], ["H", 0.7286, 0.8243, 0.8744], ["H", 0.7463, 0.4589, 0.8909], ["H", 0.7237, 0.1647, 0.9003], ["H", 0.2266, 0.8498, 0.8541]]}, "definitions": "The barrier for holes is the channel's valence edge less the insulator's, and that for electrons is the insulator's conduction edge less the channel's. By our own rule, the glass's valence edge passes over one filled level for every 20 anions, which in oxides usually puts it 0.2 to 0.7 eV under the highest, and with nitrogen can put it further. Its conduction edge passes over up to as many empty levels that are spread over fewer than ten atoms.", "run_times": ["r²SCAN and HSE06 on the channel in our DFT code, 2 runs (3 to 12 atoms): 17 to 235 s each on 16 vCPUs (AMD EPYC, Intel Xeon).", "melt, quench and vibrations of the glass with PET-MAD, 6 runs (114 atoms): 2,569 to 2,647 s each on 4 vCPUs (AMD EPYC).", "r²SCAN relaxation of the glass in our DFT code, 6 runs (114 atoms): 123 to 323 s each on 16 vCPUs (AMD EPYC, Intel Xeon).", "levels of the glass in our DFT code, once with HSE06 and twice with dielectric-dependent PBE0, 6 runs (114 atoms): 223 to 369 s each on 16 vCPUs (AMD EPYC, Intel Xeon).", "melt and quench of the film with PET-MAD, 16 runs (168 atoms): 1,228 to 3,355 s each on 4 vCPUs (AMD EPYC, Intel Xeon).", "relaxation of the sheet on the film with PET-MAD and D3, 16 runs (204 atoms): 530 to 1,029 s each on 4 vCPUs (AMD EPYC, Intel Xeon).", "r²SCAN+rVV10 relaxation of the stack in our DFT code, 16 runs (204 atoms): 97 to 325 s each on 16 vCPUs (AMD EPYC, Intel Xeon)."]}